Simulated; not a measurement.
{"material": "Cr2B", "space_group": "I4/mcm (140)", "method": "Plane-wave PAW DFT in our DFT code, on a perfect, fully ordered crystal, which may really be disordered, or stable only at another pressure or temperature. The main method, r²SCAN, relaxed it at 0 K within its space group, and searched its primitive cell for a lower electronic or magnetic state. Its Fermi surface is in r²SCAN, PBEsol, LAK (the meta-GGA of Lebeda, Aschebrock and Kümmel) and HSE06, all from that structure and any moments, with no further search. Spin–orbit coupling is left out unless it's named. The interpolated bands were cut into sheets at a row of energies, for a thermal mean at 295 K, and Chambers's formula was summed over the electrons' semiclassical orbits on them, without magnetic breakdown. Except in any section on phonons, the scattering isn't calculated. Every state is assumed to have either the same mean free path λ or the same relaxation time, whose size then cancels from the weak-field Hall coefficient. In r²SCAN, PBEsol, LAK and HSE06 the sheets are the program's coarser ones, since the run with the usual ones failed. The Hall tensors for assumed scattering in r²SCAN, PBEsol, LAK and HSE06, at 295 K, and any bands' parts of them, come instead from further runs, in which our own code summed the weak-field limit of Chambers's formula over the sheets' triangles, with no orbits. Those sheets were cut at the usual accuracy, though in LAK and HSE06 without the program's optional refinement.", "definitions": "The Hall tensor R is that of E = (R B) × J, and is negative for electrons. Its mean is a third of its trace. The Hall density is 1/|eR|, from that mean, and counts the carriers only for a single round pocket. ρλ is the resistivity times an equal path, and its mean is that of the mean conductivity. The Hall mobility is the size of the mean R over the mean resistivity, so in an anisotropic metal it mixes directions. It's left out where the anisotropy is extreme, or puts it above the mobility for every choice of axes. The ballistic conductance is per area of the named plane. x lies along a, y in the plane of a and b, and z at right angles to both.", "tests": "Our tests, as shares of a Hall tensor's largest component (or of 0.5e-10 m³/C, if that is more), for assumed scattering: in the main method, finer meshes and sheets moved about 4,000 metals' tensors at 0 K by a median 0.3%, about one in 100 by over 10%, and the worst by 56%. Our own sum over the triangles stands in for the orbits where the usual sheets failed, where ρλ differs over tenfold between directions, or where the tensors at 0 and 295 K lie very far apart. In PBEsol, VASP with BoltzTraP2 repeated 131 cells of up to 8 atoms within a median 2.5% for equal paths and 5% for equal times, though a tenth were over about 20% off, and the worst 73%. The finer settings moved the mean transverse magnetoresistance at 100 T nm by a median 0.3% of itself and up to 20%, where it's over 0.001%. HSE06's k-mesh is twice as coarse as the others', and neither it nor the phonons' meshes were tested.", "lab_check": "Our Hall coefficients missed their lab check, which was fixed beforehand for equal paths. In 15 nonmagnetic compounds at room temperature, two of them silicides and none an aluminide, the main method's differed from the measured ones by a median 59%, with one sign wrong, and 5 of 14 elements' signs were wrong too. For equal times the compounds' differed by 57%, with no sign wrong. With the phonons' own scattering they differed by 39%, with no sign wrong, in the 14 that gave a value. Most of the measurements are of films or were read off figures, and three doubtful ones were left out. Other studies of three of our worst misses, which we looked for only afterwards, differ from those used by up to tenfold and lie nearer to ours, so these figures may overstate our errors up to twofold.", "series": ["The B–Cr system: Hall coefficients", "Crystals in I4/mcm with 2 B and 4 X in the primitive cell: Hall coefficients"], "doubts": ["Some of these results are doubtful; see the notes after them."], "with_the_phonons'_scattering": {"method": "The linearised Boltzmann equation was solved at 295 K, at each functional's own 0 K lattice and without spin–orbit coupling, with harmonic phonons and their couplings from density-functional perturbation theory. It leaves out thermal expansion, anharmonicity, defects and all other scattering. The mean free path is ρλ over the resistivity, averaged over three axes.", "no_result": {"r²SCAN": "Its harmonic phonons have imaginary modes, of up to 7.4i meV, beside which the scattering has no converged value."}}, "Hall_coefficient_at_295_K_for_assumed_scattering_1e-10_m3_C": {"r²SCAN": {"equal_mean_free_paths": {"field along a": -2.38, "field along c": 0.272, "mean": -1.5}, "equal_relaxation_times": {"field along a": -2.75, "field along c": -2.24, "mean": -2.58}}, "PBEsol": {"equal_mean_free_paths": {"field along a": -1.35, "field along c": 0.307, "mean": -0.797}, "equal_relaxation_times": {"field along a": -1.91, "field along c": -1.9, "mean": -1.91}}, "LAK": {"equal_mean_free_paths": {"field along a": -3.1, "field along c": -0.601, "mean": -2.27}, "equal_relaxation_times": {"field along a": -3.37, "field along c": -3.04, "mean": -3.26}}, "HSE06": {"equal_mean_free_paths": {"field along a": -3.66, "field along c": -3.13, "mean": -3.48}, "equal_relaxation_times": {"field along a": -3.66, "field along c": -4.44, "mean": -3.92}}}, "its_mean_for_equal_paths": {"sign": "All 4 methods with a value have it negative, though they share that assumption.", "range_across_methods_1e-10_m3_C": 2.68, "as_percent_of_their_mean_size": 130.0}, "from_that_mean": {"r²SCAN": {"sign": "as of electrons", "Hall_density_1e22_per_cm3": 4.17, "Hall_density_per_atom": 0.384, "Hall_mobility_for_each_nm_of_path_cm2_V_s": 1.7}, "PBEsol": {"sign": "as of electrons", "Hall_density_1e22_per_cm3": 7.83, "Hall_density_per_atom": 0.722, "Hall_mobility_for_each_nm_of_path_cm2_V_s": 0.999}, "LAK": {"sign": "as of electrons", "Hall_density_1e22_per_cm3": 2.76, "Hall_density_per_atom": 0.254, "Hall_mobility_for_each_nm_of_path_cm2_V_s": 2.35}, "HSE06": {"sign": "as of electrons", "Hall_density_1e22_per_cm3": 1.79, "Hall_density_per_atom": 0.165, "Hall_mobility_for_each_nm_of_path_cm2_V_s": 3.02}}, "by_band_in_r²SCAN_for_equal_paths": {"about": "The bands near the Fermi level, upwards in energy, but for those with next to no part. Two that a screw axis sticks together on a face of the zone count as one.", "bands": [{"percent_of_the_conductivity": 44.2, "part_of_the_mean_Hall_coefficient_1e-10_m3_C": 1.08}, {"percent_of_the_conductivity": 47.1, "part_of_the_mean_Hall_coefficient_1e-10_m3_C": -1.48}, {"percent_of_the_conductivity": 8.7, "part_of_the_mean_Hall_coefficient_1e-10_m3_C": -1.1}]}, "magnetoresistance": {"about": "The rise of the resistivity in a field, in % and to no finer than 0.001, for equal paths. It depends only on the field times the path. A mean is over fields and currents along x, y and z. These values have no lab check.", "transverse_mean": {"r²SCAN": {"100 T nm": 1.9, "1000 T nm": 44.0}, "PBEsol": {"100 T nm": 1.7, "1000 T nm": 41.0}, "LAK": {"100 T nm": 1.9, "1000 T nm": 43.0}, "HSE06": {"100 T nm": 2.0, "1000 T nm": 40.0}}, "longitudinal_mean": {"r²SCAN": {"100 T nm": 1.0, "1000 T nm": 19.0}, "PBEsol": {"100 T nm": 0.85, "1000 T nm": 18.0}, "LAK": {"100 T nm": 1.0, "1000 T nm": 18.0}, "HSE06": {"100 T nm": 1.0, "1000 T nm": 16.0}}, "in_r²SCAN_at_100_T_nm": {"field along x": {"current along x": 1.4, "current along y": 2.4, "current along z": 1.8}, "field along y": {"current along x": 2.4, "current along y": 1.4, "current along z": 1.8}, "field along z": {"current along x": 1.4, "current along y": 1.4, "current along z": 0.3}}}, "Fermi_surface": {"r²SCAN": {"rho_lambda_1e-16_ohm_m2": {"along a": 12.8, "along c": 5.46, "mean": 8.83}, "mean_speed_1e5_m_s": 3.26, "ballistic_conductance_1e15_S_m2": {"(001)": 1.16, "(100)": 0.656, "(110)": 0.675, "(101)": 0.983, "(111)": 0.902}}, "PBEsol": {"rho_lambda_1e-16_ohm_m2": {"along a": 10.7, "along c": 5.27, "mean": 7.98}, "mean_speed_1e5_m_s": 3.01, "ballistic_conductance_1e15_S_m2": {"(001)": 1.22, "(100)": 0.74, "(110)": 0.775, "(101)": 1.06, "(111)": 0.996}}, "LAK": {"rho_lambda_1e-16_ohm_m2": {"along a": 14.6, "along c": 5.72, "mean": 9.64}, "mean_speed_1e5_m_s": 3.54, "ballistic_conductance_1e15_S_m2": {"(001)": 1.1, "(100)": 0.597, "(110)": 0.605, "(101)": 0.915, "(111)": 0.824}}, "HSE06": {"rho_lambda_1e-16_ohm_m2": {"along a": 19.4, "along c": 6.36, "mean": 11.5}, "mean_speed_1e5_m_s": 4.64, "ballistic_conductance_1e15_S_m2": {"(001)": 0.965, "(100)": 0.481, "(110)": 0.481, "(101)": 0.785, "(111)": 0.695}}}, "at_0_K": {"Hall_coefficient_1e-10_m3_C": {"r²SCAN": {"equal_mean_free_paths": {"field along a": -2.81, "field along c": -0.926, "mean": -2.18}, "equal_relaxation_times": {"field along a": -2.99, "field along c": -2.69, "mean": -2.89}}}, "largest_change_of_a_component_with_finer_meshes_and_sheets_in_r²SCAN": {"equal_mean_free_paths": {"1e-10_m3_C": 0.015, "percent_of_the_largest_component": 0.5}, "equal_relaxation_times": {"1e-10_m3_C": 0.009, "percent_of_the_largest_component": 0.3}}}, "copper_calculated_likewise": {"Hall_coefficient_at_295_K_1e-10_m3_C": {"with_the_phonons'_scattering": {"r²SCAN": -0.399, "PBEsol": -0.389, "RPBE": -0.477}, "equal_mean_free_paths": {"r²SCAN": -0.357, "PBEsol": -0.358, "LAK": -0.35, "HSE06": -0.375}, "equal_relaxation_times": {"r²SCAN": -0.452, "PBEsol": -0.453, "LAK": -0.444, "HSE06": -0.472}}, "transverse_magnetoresistance_at_100_T_nm_percent": {"r²SCAN": 0.027, "PBEsol": 0.027, "LAK": 0.027, "HSE06": 0.028}}, "structure_in_r²SCAN": {"conventional_cell": {"lengths_A": [5.1082, 5.1082, 4.243], "angles_deg": [90.0, 90.0, 90.0]}, "primitive_vectors_A": [[-2.5541, 2.5541, 2.1215], [2.5541, -2.5541, 2.1215], [2.5541, 2.5541, -2.1215]], "fractional_sites": [["Cr", 0.6661, 0.1661, 0.8322], ["Cr", 0.3339, 0.8339, 0.1678], ["Cr", 0.1661, 0.3339, 0.5], ["Cr", 0.8339, 0.6661, 0.5], ["B", 0.25, 0.25, 0.0], ["B", 0.75, 0.75, 0.0]]}, "notes_on_the_results": {"doubts": ["In HSE06 the program warned of a possible lower state, with a gap or unpaired spins, though true metals can get that warning too. None was searched for.", "Its lattice has imaginary harmonic phonons at 295 K in r²SCAN, of up to 7.4i meV. Whether the real crystal keeps this structure wasn't calculated.", "For a field along at least one axis, the Hall coefficient's sign depends on the scattering.", "In r²SCAN its ρλ differs 2.3-fold between directions, so a polycrystal's Hall coefficient can lie far from this mean."]}, "run_times": ["r²SCAN relaxation of the crystal, with a search for lower electronic states, in our DFT code (6 atoms): 344 s on 32 vCPUs (Intel Xeon).", "r²SCAN Fermi sheets at 295 K, with their orbits in a magnetic field, in our DFT code, in which at least one calculation stopped for want of memory: 72 s on 16 vCPUs (Intel Xeon).", "r²SCAN Fermi sheets at 295 K, with their orbits in a magnetic field, in our DFT code (6 atoms): 126 s on 16 vCPUs (Intel Xeon).", "r²SCAN Fermi sheets at 0 K, with their orbits in a magnetic field, in our DFT code, 2 runs (6 atoms): 21 to 48 s each on 16 vCPUs (AMD EPYC).", "PBEsol Fermi sheets at 295 K, with their orbits in a magnetic field, in our DFT code, in which at least one calculation stopped for want of memory: 157 s on 16 vCPUs (Intel Xeon).", "PBEsol Fermi sheets at 295 K, with their orbits in a magnetic field, in our DFT code (6 atoms): 54 s on 16 vCPUs (Intel Xeon).", "LAK Fermi sheets at 295 K, with their orbits in a magnetic field, in our DFT code, in which at least one calculation stopped for want of memory: 31 s on 16 vCPUs (AMD EPYC).", "LAK Fermi sheets at 295 K, with their orbits in a magnetic field, in our DFT code (6 atoms): 52 s on 16 vCPUs (Intel Xeon).", "HSE06 Fermi sheets at 295 K, with their orbits in a magnetic field, in our DFT code, in which at least one calculation stopped for want of memory: 120 s on 16 vCPUs (Intel Xeon).", "HSE06 Fermi sheets at 295 K, with their orbits in a magnetic field, in our DFT code (6 atoms): 40 s on 16 vCPUs (AMD EPYC).", "r²SCAN phonons and their Hall coefficient, in our DFT code (6 atoms): 1,321 s on 32 vCPUs (AMD EPYC).", "r²SCAN Fermi sheets at 295 K, for the sum over their triangles, in our DFT code (6 atoms): 336 s on 16 vCPUs (Intel Xeon).", "PBEsol Fermi sheets at 295 K, for the sum over their triangles, in our DFT code, 2 runs (6 atoms): 47 to 94 s each on 16 vCPUs (AMD EPYC, Intel Xeon).", "LAK Fermi sheets at 295 K, for the sum over their triangles, in our DFT code (6 atoms): 39 s on 16 vCPUs (Intel Xeon).", "HSE06 Fermi sheets at 295 K, for the sum over their triangles, in our DFT code (6 atoms): 39 s on 16 vCPUs (AMD EPYC)."]}